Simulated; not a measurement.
{"step": "SiCl* → Cl* + Si*", "face": "CoSi₂(111)", "about": "Part of a network of reactions for the thermal atomic layer deposition of CoSi2 on itself. The slab was cut from the crystal at rev-vdW-DF2's lattice (a = 5.349 Å), and is 10.7 Å thick, with its lowest 50% of atoms held and Si outermost. In rev-vdW-DF2 it had the lowest surface energy of 18 endings of 9 low-index faces that aren't polar, each in its smallest cell, at chemical potentials midway between those of the film's equilibria with its two neighbouring solids. In rev-vdW-DF2's tests of this slab with Cl, CO and an adatom, a finer k-mesh than the energies' moved an energy of adsorption by up to 0.02 eV (1.6%), a wider cell (where the site was the same) by 0.01 eV (1.2%), and more held layers by 0.09 eV (7.5%), where the percentages are of those energies' mean size.", "method": "Plane-wave PAW DFT in our DFT code. rev-vdW-DF2 made the structures and vibrations, from starts that learned potentials proposed, and r²SCAN+rVV10, optB88-vdW and RPBE are single points on those structures. optB88-vdW is close kin to rev-vdW-DF2, so their agreement shows little, and RPBE has no dispersion, so it binds large fragments too weakly. A star marks what is adsorbed. Each fragment is alone in its cell on a clean face, where a film that grows is crowded and rough. Energies are electronic, with no zero-point energy unless they say so. The slab is Co36Si72, with its lowest 54 atoms held, in a cell of 1.12 nm² by 27.5 Å, with a dipole correction. Its k-mesh is 2×2 shifted for structures and 3×3 shifted for energies, which are extrapolated from a Gaussian smearing of 0.2 eV. Each energy had a search for lower electronic states. rev-vdW-DF2's also tested for a magnet, and the other methods have spin only where it found one. Wavenumbers are with the slab held still, so by the reduced mass the stretch of a bond to one of its atoms is too low, by up to about half where that atom is much the lighter. Reactants and products are each at their lowest found, and apart, from runs that aren't among those timed here. Atoms count as bonded within 1.22 times the sum of their covalent radii plus 0.1 Å, and hollows of different stacking aren't told apart.", "search": "The learned potential PET-MAD began 18 scans and 40 guesses with the bonds half made, and refined the lowest, which it also tried at 24 other places. Another learned potential climbed from 32 copies of the lowest tops. DFT tried 4 of the lowest paths, and a lower one may exist. Moves between sites and conformers are taken to be faster than the step. One calculator jumped between all these structures, which is the likely cause of any warning on its trajectory's energy.", "known_errors": ["Against 15 barriers of small molecules on Ru, Rh, Ir and NiAl, derived from measurements (three are those of functionals that match molecular beams, one of them RPBE), the mean absolute error was 0.41 eV (46% of the mean size) in rev-vdW-DF2, 0.50 (55%) in r²SCAN+rVV10, 0.35 (39%) in optB88-vdW and 0.16 (18%) in RPBE. On average rev-vdW-DF2 put the 7 from the gas 0.56 eV (77%) too low, the 5 splittings on the surface 0.29 eV (31%) too low and the 3 recombinations 0.28 eV (22%) too high. In rev-vdW-DF2, 29 differences between them of over 0.2 eV (0.87 on average) were 58% off, and 86% had the right sign. So rev-vdW-DF2 missed our pass mark (0.2 eV and 25%, with differences under 50% off and 85% right in sign). RPBE met it. Trends between faces are barely tested. No measured case had a halogen, a precursor or a large ligand, or was on Mo or a silicide.", "A random 162 steps were searched again on PET-MAD alone, about three times as hard and from another seed. In rev-vdW-DF2 its top was over 0.1 eV lower (about 14% of a typical barrier) in 24, and that much higher in 11. Only 10 of the lower ones were converged saddles that lead to the products, and those were at most 0.5 eV lower.", "As a test of the program alone, VASP made r²SCAN+rVV10 single points on the same structures for 1099 steps of smaller fragments without spin. Its barriers differed from our DFT code's by a mean 0.004 eV (0.6% of their mean size), and by at most 0.03."], "outcome": "The top is a saddle that was converged on DFT's forces, with a negative curvature along its mode. DFT relaxations from its two sides gave the structures before and after it. Those could stop at 0.05 eV/Å, so either may be a shelf and no true minimum.", "top_above_the_reactants_eV": {"rev-vdW-DF2": 0.64, "r²SCAN+rVV10": 0.96, "optB88-vdW": 0.52, "RPBE": 0.93, "range": "0.44 eV, 58% of their mean size (0.44 eV without RPBE)"}, "reaction_energy_eV": {"rev-vdW-DF2": 0.26, "r²SCAN+rVV10": 0.38, "optB88-vdW": 0.25, "RPBE": 0.49, "range": "0.24 eV, 70% of their mean size (0.13 eV without RPBE)", "signs": "agree"}, "rates": {"about": "By transition-state theory, at kT/h over the highest in free energy of the top and the two sides, with no tunnelling, diffusion or count of equivalent paths. Where two fragments meet, a constant is per site, and is to be multiplied by both coverages. The adsorbate's atoms vibrate harmonically on a rigid slab, with imaginary modes and those under 50 cm⁻¹ raised to that, which understates the entropy of what is loosely bound.", "°C": [200, 300, 400], "forward": {"rev-vdW-DF2_zero_point_change_to_the_top_eV": -0.03, "rev-vdW-DF2_prefactor_over_the_top_at_300_°C_per_s": "8.4e+12", "log10_rate_constant_per_s": {"rev-vdW-DF2": [6.3, 7.5, 8.3], "r²SCAN+rVV10": [3.0, 4.7, 6.0], "optB88-vdW": [7.6, 8.6, 9.2], "RPBE": [3.3, 5.0, 6.2], "range": [4.6, 3.9, 3.2], "range_without_RPBE": [4.6, 3.9, 3.2]}}, "backward": {"rev-vdW-DF2_zero_point_change_to_the_top_eV": -0.01, "rev-vdW-DF2_prefactor_over_the_top_at_300_°C_per_s": "6.2e+12", "log10_rate_constant_per_s": {"rev-vdW-DF2": [8.7, 9.4, 10.0], "r²SCAN+rVV10": [6.6, 7.7, 8.5], "optB88-vdW": [9.9, 10.4, 10.8], "RPBE": [8.1, 9.0, 9.5], "range": [3.3, 2.7, 2.3], "range_without_RPBE": [3.3, 2.7, 2.3]}}}, "in_rev-vdW-DF2": {"apart": {"SiCl*": "Si to 3 Co and 4 Si", "Cl*": "Cl to 1 Co and 1 Si", "Si*": "Si to 3 Co and 4 Si"}, "along_the_path": {"before": {"eV_against_the_top_on_the_structures_mesh": -0.14, "parting_Si1–Cl2_Å": 2.33, "bonded": "Si to 1 Co and 2 Si; Cl to 1 Si"}, "top": {"eV_against_the_top_on_the_structures_mesh": 0.0, "parting_Si1–Cl2_Å": 3.12, "bonded": "Si to 1 Co and 2 Si; Cl to 1 Si"}, "after": {"eV_against_the_top_on_the_structures_mesh": -0.34, "parting_Si1–Cl2_Å": 4.44, "bonded": "Si to 3 Co and 4 Si; Cl to 1 Si"}}, "at_the_top": {"bonds_to_the_slab_Å": {"Si1–Si(s)": [2.44, 2.44], "Si1–Co(s)": [2.46], "Cl2–Si(s)": [2.16]}, "bader_charge_e": -0.42, "bader_charges_e": {"Si1": 0.29, "Cl2": -0.71}, "work_function_eV": {"clean": 5.15, "with_it": 5.22}, "d_band_centre_of_the_bonded_atoms_when_clean_eV": -1.26, "largest_move_of_a_slab_atom_Å": 0.08, "wavenumbers_cm-1": "93i 62 69 215 245 274", "structure_Å": "Si1 0.00 0.00 1.46; Cl2 -0.01 3.03 2.22; Co(s) 0.00 1.11 -0.73; Si(s) -1.94 0.08 -0.01; Si(s) 1.94 0.08 -0.01; Si(s) 0.00 3.30 0.08"}}, "run_times": ["a search for a fragment's poses with the learned potential PET-MAD (110 atoms): 160 s on 16 vCPUs (AMD EPYC).", "a search for a step's saddles with the learned potential PET-MAD (110 atoms): 1,051 s on 16 vCPUs (AMD EPYC).", "rev-vdW-DF2 search for a saddle and its ends in our DFT code, with the learned potential PET-MAD choosing the steps, 2 runs (110 atoms): 607 to 1,967 s each on 16 vCPUs (AMD EPYC).", "rev-vdW-DF2 relaxation of a slab in our DFT code (108 atoms): 32 s on 16 vCPUs (AMD EPYC).", "rev-vdW-DF2 single point on a slab in our DFT code, with a search for lower electronic states, 3 runs (108 to 110 atoms): 19 to 393 s each on 16 vCPUs (AMD EPYC).", "r²SCAN+rVV10 single point on a slab in our DFT code, with a search for lower electronic states, 2 runs (108 to 110 atoms): 115 to 199 s each on 16 vCPUs (AMD EPYC).", "optB88-vdW single point on a slab in our DFT code, with a search for lower electronic states, 2 runs (108 to 110 atoms): 45 to 78 s each on 16 vCPUs (AMD EPYC).", "RPBE single point on a slab in our DFT code, with a search for lower electronic states, 2 runs (108 to 110 atoms): 34 to 58 s each on 16 vCPUs (AMD EPYC).", "searches for saddles and their ends with a learned potential, and not DFT (110 atoms): 13 s on one shared H100.", "rev-vdW-DF2 force constants of an adsorbate by finite differences in our DFT code (110 atoms): 268 s on 16 vCPUs (AMD EPYC)."]}